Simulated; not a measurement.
{"formula": "AgTe2Se", "space_group": "I4mm", "property": "surface energy and work function", "of": {"face": "(1 1 0)", "termination": "AgTe2Se, with AgTe2Se at 2.96 Å beneath it as cut"}, "method": {"name": "r²SCAN+rVV10 on a slab", "program": "dft", "known_error": "In our r²SCAN tests, work functions were 0.2 eV too low on average and up to 0.7 (37 faces of 16 crystals), and five elements' mean surface energies within 21% of measurement; compounds' are untested."}, "notes": ["The surface stress is rough: in our test on one face of a metal, it went from 0.8 to 1.9 N/m with the mesh and the thickness.", "The cut breaks 5.8 Ag–Te (2.96 Å) and 5.8 Te–Se (2.96 Å) bonds per nm², for the two new faces together.", "The slab is bare and stoichiometric. A learned potential (PET-OMat) chose its cut and starting positions, from which r²SCAN+rVV10 relaxed it. A reconstruction may have been missed, and no other thickness was tried.", "The values leave out spin–orbit coupling."], "caution": "Some of these results are doubtful; see the notes after them.", "values": {"surface_energy_J_per_m2": 0.36, "work_function_eV": 4.98, "tensile_surface_stress_averaged_over_directions_N_per_m": 1.3, "outer_atoms_move_out_from_slab_middle_A": {"Te": {"least": -0.04, "greatest": 0.29}, "Se": -0.14, "Ag": -0.14}}, "structure": {"cell": {"a": 4.188, "c": 11.712}, "sites": [["Ag", "2a", 0, 0, 0], ["Te", "2a", 0, 0, 0.2553], ["Te", "2a", 0, 0, 0.5021], ["Se", "2a", 0, 0, 0.7562]], "relaxed_in": "r²SCAN+rVV10", "starting_structure": "a calculated one from the Alexandria database", "slab": {"atoms": 20, "thickness_A": 14.8, "surface_cell": {"a": 5.92, "b": 6.56, "gamma": 116.8}}}, "ground_state": {"method": "r²SCAN+rVV10", "program": "dft", "energy_above_hull_meV_per_atom": 39, "magnetic_order": "none"}, "notes_on_the_results": {"notes": ["The atoms of so soft a crystal can stay where the learned potential left them, with forces under the limit, so the outer atoms' moves are unsure."]}, "run_times": {"this_property": ["The learned potential PET-OMat, first guess at the structure, which DFT may not use (4 atoms): 13 s on 4 vCPUs (AMD EPYC).", "The learned potential PET-OMat, screening and relaxations of candidate slabs, 3 runs (at most 112 atoms): from 38 s (1 face) to 3.0 min (12 faces) on 16 vCPUs (AMD EPYC), summing to 4.4 min.", "r²SCAN+rVV10 relaxation in a fixed cell, 4 runs (cell with vacuum): from 19 s (12 atoms, 81 k-points, 6 steps) to 3.9 min (24 atoms, 42 k-points, 9 steps) on 16 vCPUs (Intel Xeon), summing to 6.9 min.", "r²SCAN+rVV10 single point, 4 runs (cell with vacuum): from 23 s (12 atoms, 169 k-points) to 1.8 min (24 atoms, 90 k-points) on 16 vCPUs (Intel Xeon), summing to 4.2 min.", "r²SCAN+rVV10 single point, 3 runs (4 atoms): from 67 s (2,028 k-points) to 2.4 min (2,250 k-points) on 4 vCPUs (Intel Xeon), summing to 5.0 min.", "Together these used 4.5 vCPU-hours.", "These runs were for 4 cuts of its faces together."]}}